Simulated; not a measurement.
{"formula": "CsPdSe", "space_group": "C2/m", "property": "optical response and colour of a metal", "method": {"name": "r²SCAN+rVV10", "program": "dft", "known_error": "In our tests on 21 metals, its reflectance near 633 nm missed the measured one by 4 percentage points in the median, but by 19 to 28 in copper, TiN and AuAl₂, and in an earlier test by 38 in VN."}, "notes": ["The spectrum is that of independent particles, without local fields or spin–orbit coupling. The free electrons' damping isn't calculated, but taken as 0.1 eV. The transitions between bands are smeared by 0.1 eV, and their lifetimes, which would smooth peaks and dips, are left out.", "A reflectance is a flat surface's at normal incidence, and the colour is that of its mirror reflection in daylight. They and ε are means over polarisations. The film is free-standing and has that mean ε, and the sunlight is AM1.5G. The sphere is far smaller than the wavelength, and a value for a range is a mean over photon energy. The dip is the lowest clear local minimum from 390 to 750 nm, and its place is only rough.", "The lowest plasmon is taken as the first energy at which ε₁ rises through zero with an ε₂ under 2, or under 5 if that zero is sharp. The strongest peak of energy loss can lie far higher."], "caution": "Some of these results are doubtful; see the notes after them.", "values": {"unscreened_plasma_energy_of_free_electrons_eV": 2.91, "least_unscreened_plasma_energy_over_polarisations_eV": 0.18, "polarisation_of_plasmon_and_onset": "in the direction in which the crystal conducts best", "lowest_plasmon_eV": 2.25, "interband_onset_eV": null, "width_of_clear_window_above_plasmon_eV": 0.66, "reflectance_percent": {"450 nm": 16, "550 nm": 18, "633 nm": 33, "650 nm": 35}, "permittivity_at_633_nm": {"ε1": 4.3, "ε2": 1.0}, "dip_in_reflectance": {"wavelength_nm": 500, "reflectance_percent": 13}, "interband_ε2": {"0.5 eV": 0.21, "0.75 eV": 0.52, "1 eV": 2.0, "1.25 eV": 1.1, "1.5 eV": 0.59, "2 eV": 1.3, "3 eV": 2.1, "5 eV": 5.2}, "colour_CIELAB": {"L*": 52, "a*": 19, "b*": 10, "C*": 21}, "sunlight_absorbed_by_an_opaque_piece_percent": 69, "daylight_through_a_10_nm_film_percent": 83, "width_of_hyperbolic_range_eV": 1.74, "absorption_of_a_small_sphere_in_water_um2_per_um3": {"400 to 700 nm": 11, "700 to 1350 nm": 9.5}, "mean_interband_ε2_from_800_to_2500_nm": 0.96}, "structure": {"cell": {"a": 13.337, "b": 4.438, "c": 6.603, "beta": 106.77}, "sites": [["Cs", "4i", 0.1002, 0, 0.3025], ["Pd", "4i", 0.205, 0, 0.8916], ["Se", "4i", 0.3666, 0, 0.2168]], "relaxed_in": "r²SCAN+rVV10", "starting_structure": "a calculated one from the Alexandria database"}, "ground_state": {"method": "r²SCAN+rVV10", "program": "dft", "energy_above_hull_meV_per_atom": 56, "magnetic_order": "none"}, "notes_on_the_results": {"notes": ["The free electrons' plasma energy is 2.91 eV (4.8 along b, 1.4 at 53° from c and 0.2 at 36° from a). The plasmon is given for light polarised in the direction in which the crystal conducts best. With the transitions between bands, the lowest plasmon lies at 2.25 eV, where that polarisation's ε₁ rises through zero and ε₂, with the free electrons' part, is 1.0.", "Up to 8 eV, the mean ε₂ of the transitions between bands has local peaks of 2.0 at 1.0 eV, 1.9 at 2.1 eV, 4.8 at 3.8 eV and 5.5 at 4.8 eV. For light polarised in the direction in which the crystal conducts best, the ε₂ of the transitions between bands is already over 1 at 0.3 eV, the lowest energy that is looked at, so no onset is given. But it falls under 1 higher up. Counting only energies below 5 eV, it stays there longest from 1.74 eV, and that stretch ends at 2.91 eV. It stays under 1 from the plasmon up to 2.91 eV, which is a clear window of 0.66 eV.", "At 633 nm, by axis, ε is −1.7 + 1.1i along b, 5.2 + 0.14i at 35° from a and 9.5 + 1.9i at 51° from c. Depending on the polarisation, the reflectance runs from 15 to 58%, a contrast of 43 points.", "Between 0.5 and 5 eV, a small sphere of it in water absorbs with its most prominent peak at 1.78 eV, where its cross-section for each volume is 46 μm² per μm³ and ε is −3.3 + 1.3i for the polarisation that absorbs most. The sphere's plasmon needs ε₁ near −3.5 and a small ε₂.", "From 0.3 eV, the lowest energy that is looked at, to 2.04 eV the crystal is hyperbolic: ε₁ is negative for one polarisation and positive for another, and in both larger in size than ε₂. The loss matters least at 0.64 eV, where ε is −49 + 8.9i along b and 4.7 + 0.02i at 35° from a. Its upper end is set by the negative ε₁, and just beyond it ε is −1.0 + 1.0i along b.", "Its free electrons move almost only along one direction. Such a metal often opens a gap by a Peierls distortion, which needs a larger cell or less symmetry than the relaxation allows.", "The remaining notes are on the crystal's structure and ground state.", "The crystal's relaxation began in space group P-1 with 6 atoms in the primitive cell, and ended within 0.03 Å of the higher symmetry of space group C2/m."]}, "run_times": {"this_property": ["r²SCAN+rVV10 single point with independent-particle optics (6 atoms, 360 k-points, 180-point k-mesh for the optics, 105 bands, k·p interpolation between the k-points): 22 s on 16 vCPUs (AMD EPYC)."]}}